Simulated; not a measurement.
{"formula": "Ti5Fe4Al", "space_group": "P4/mmm", "property": "orbital make-up of the electronic states", "method": {"name": "r²SCAN, with Löwdin's projections of the states", "program": "our DFT code", "known_error": "In our tests on 61 crystals, our DFT code and VASP agreed within 0.05 eV on a centre and 1 point on a share nine times in ten, but another choice of orbitals often changes a share by 10 to 60% of itself, and typically moves a centre by 0.1 eV, or by 0.3 for an early metal's d and 0.7 for a metal's p."}, "notes": ["Our DFT code projects the states on free atoms' orbitals, made orthogonal by Löwdin's method, and our own script averages over energy, so counts and shares are approximate.", "A shell's centre is the mean energy of the middle 80% of its filled states, over all its element's atoms, and its marks are the means around their 10% and 90% points. Its count includes its share of the bonds, so a formally empty shell has one too.", "Energies are from the Fermi level, and states are counted down to −12 eV, or −17 for Ti 3d and Al 3p. A shell may have gaps between its marks, so its centre is a mean and needn't be a level. Weight in a distant band can pull a mark far out, and the centre too.", "Densities of states are of both spins, and are converged to about 5%, except beside narrow peaks and in dips. Those at the Fermi level are averaged over about 0.1 eV, so beside a steep edge they take in its tail.", "The rest of the states lies in shells that aren't named, such as most elements' outer s, or in no orbital, as between the atoms. Most metals' empty p shells aren't projected on, so their neighbours' counts and shares take in part of that weight.", "The remaining notes are on the crystal's structure and ground state.", "r²SCAN puts the magnetic metals Cr, Fe and Co too low in energy beside many of their compounds, so one that has been made can seem unstable, most of all where that element is among its competing phases.", "r²SCAN can give a metal moments that are too large, or that the real one lacks, and can choose the wrong order."], "caution": "The crystal's structure or ground state is in some doubt; see the notes after the results.", "values": {"filled_shells": {"Ti 3d": {"electrons_per_atom": 2.9, "centre_eV": -1.96, "lower_mark_eV": -3.7, "upper_mark_eV": -0.5}, "Fe 3d": {"electrons_per_atom": 6.9, "centre_eV": -2.03, "lower_mark_eV": -3.4, "upper_mark_eV": -0.7}, "Al 3p": {"electrons_per_atom": 2.6, "centre_eV": -2.99, "lower_mark_eV": -6.3, "upper_mark_eV": -0.9}}, "states_at_the_fermi_level_per_eV_per_atom": 0.58, "mean_states_per_eV_per_atom_in_ranges_from_the_fermi_level": {"−1.5 to 0 eV": 1.06, "−0.3 to 0 eV": 0.66, "0 to 0.3 eV": 0.5, "0 to 1.5 eV": 0.88}, "shares_at_the_fermi_level_percent": {"Fe 3d": 45, "Ti 3d": 37, "Al 3p": 3, "the rest": 15}, "states_at_the_fermi_level_per_eV_per_atom_of_its_element": {"Ti 3d": 0.43, "Fe 3d": 0.65, "Al 3p": 0.15}}, "structure": {"cell": {"a": 3.036, "c": 15.182}, "sites": [["Ti", "1a", 0, 0, 0], ["Ti", "2g", 0, 0, 0.1949], ["Ti", "2g", 0, 0, 0.3854], ["Fe", "2h", 0.5, 0.5, 0.0984], ["Fe", "2h", 0.5, 0.5, 0.2976], ["Al", "1d", 0.5, 0.5, 0.5]], "relaxed_in": "r²SCAN", "starting_structure": "a calculated one from the Alexandria database"}, "ground_state": {"method": "r²SCAN", "program": "our DFT code", "energy_above_hull_meV_per_atom": 19, "magnetic_order": "ferrimagnetic", "kind_of_order_is_decided_in_this_method": false}, "notes_on_the_results": {"notes": ["Within 1.5 eV of the Fermi level the density of states, per eV and atom and averaged over about 0.1 eV, is highest (1.53) at the lower end of that range. Within 1.5 eV of the Fermi level it is lowest (0.47) at +0.20 eV.", "The remaining notes are on the crystal's structure and ground state.", "The magnetic order is undecided, since the lowest states are too close to rank with confidence."]}, "run_times": {"this_property": ["Our DFT code, r²SCAN single point with density of states (10 atoms, 432 k-points, 2,420-point k-mesh for the density of states, spin-polarised): 47 s on 16 vCPUs (AMD EPYC)."]}}